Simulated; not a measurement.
{"step": "Rh(hfac)(CO)2* → Rh(CF3C(O)CC(CF3)O)(CO)2* + H*", "covered_by": "H*, 18 in the cell, or 10.1 a nm²", "abbreviations": {"hfac": "hexafluoroacetylacetonate, C5HO2F6"}, "face": "Rh(211)", "about": "Part of a network of reactions for the thermal atomic layer deposition of Rh on itself. The slab was cut from the crystal at rev-vdW-DF2's lattice (a = 3.811 Å), and is 8.4 Å thick, with its lowest 50% of atoms held. It has (111) terraces three atoms wide, between (100) steps. In rev-vdW-DF2's tests of this slab with Cl, CO and an adatom, a finer k-mesh than the energies' moved an energy of adsorption by up to 0.02 eV (1.3%), a wider cell (where the site was the same) by 0.006 eV (0.4%), and more held layers by 0.03 eV (1.7%), where the percentages are of those energies' mean size. The clean slab has no moment in rev-vdW-DF2, but r²SCAN+rVV10 has a magnetic state that is 2 meV an atom lower, which isn't used.", "method": "Plane-wave PAW DFT in our DFT code. rev-vdW-DF2 made the structures and vibrations, from starts that learned potentials proposed, and r²SCAN+rVV10, optB88-vdW and RPBE are single points on those structures. optB88-vdW is close kin to rev-vdW-DF2, so their agreement shows little. RPBE has no dispersion, so it binds large fragments too weakly, to the slab and to each other. A star marks what is adsorbed. Energies are electronic, with no zero-point energy unless they say so. PET-MAD ran with D3 dispersion. The slab is Rh120, with its lowest 60 atoms held, in a cell of 1.78 nm² by 25 Å, with a dipole correction. Its k-mesh is 2×2 shifted for structures and 2×2 shifted for energies, which are extrapolated from a Gaussian smearing of 0.2 eV. Each energy had a search for lower electronic states. rev-vdW-DF2's also tested for a magnet, and the other methods have spin only where it found one. In a bond or a structure the slab's atoms are marked (s) and the layer's (l), and z is from the slab's highest atom under the layer alone. Atoms count as bonded within 1.22 times the sum of their covalent radii plus 0.1 Å, and hollows of different stacking aren't told apart. Wavenumbers are with the slab held still, so by the reduced mass the stretch of a bond to one of its atoms is too low, by up to about half where that atom is much the lighter. The layer is held still too, so the stretch of a heavy atom's bond to one of its light atoms can be several times too low. The layer's copies are spectators, and whatever the equation names is added to them. Every structure has that same count, which stay whole on the slab but are arranged anew, and its energy is taken against the layer alone, as its own search arranged it, which needn't be the lowest way. What is added can squeeze the spectators into the rest of a small cell, which can cost more than on a wide face at this coverage. Only a metal atom that is added, bare or in a complex, may bond to spectators, and not if one of its ligands is their like. Any other bond to one counts as another species, and so as another step. Whether such a layer would form, or last at a process's temperature, isn't tested here. Each reactant and product is at its lowest found, in a cell of its own with the whole layer. But Rh(hfac)(CO)2* was sought by landing the free molecule, so a lower form may lie behind a barrier. A path may pass through such a form, and the values still count from the given one.", "the_layer_alone_in_rev-vdW-DF2": {"copies_by_their_bonds": {"H to 2 Rh": 10, "H to 3 Rh": 8}}, "search": "The learned potential PET-MAD began 18 scans and 40 guesses with the bonds half made, tried tops in 64 further arrangements of the spectators, and refined the lowest. Another search began from a low pose of Rh(hfac)(CO)2* that DFT had relaxed, and DFT also tried pulling that apart. DFT tried only the lowest few paths, and a lower one may exist. Moves between sites, of the spectators too, are taken to be faster than the step.", "known_errors": ["Against 15 barriers of small molecules on Ru, Rh, Ir and NiAl, derived from measurements (three are those of functionals that match molecular beams, one of them RPBE), the mean absolute error was 0.41 eV (46% of the mean size) in rev-vdW-DF2, 0.50 (55%) in r²SCAN+rVV10, 0.35 (39%) in optB88-vdW and 0.16 (18%) in RPBE. On average rev-vdW-DF2 put the 7 from the gas 0.56 eV (77%) too low, the 5 splittings on the surface 0.29 eV (31%) too low and the 3 recombinations 0.28 eV (22%) too high. In rev-vdW-DF2, 29 differences between them of over 0.2 eV (0.87 on average) were 58% off, and 86% had the right sign. So rev-vdW-DF2 missed our pass mark (0.2 eV and 25%, with differences under 50% off and 85% right in sign). RPBE met it. Trends between faces are barely tested. No measured case had a halogen, a precursor or a large ligand, or was on Mo or a silicide.", "In all 26 whole reactions that were checked against tabulated enthalpies (of metal halides, carbonyls and RuO₄), all four methods put the way from the gaseous precursor to the film too far uphill, by a mean 1.6 to 1.9 eV a molecule (47% to 57% of the mean size). Their spread doesn't show this error, and how it's shared among the steps is unknown.", "That check is of clean faces. Among spectators only two values were checked, water's binding among O on Ru and CO's barrier to burning among O on Rh (with 0.44 of a layer, against the measured 0.5), and the mean absolute error was 0.18 eV (20% of the mean size) in rev-vdW-DF2, 0.33 (37%) in r²SCAN+rVV10, 0.18 (21%) in optB88-vdW and 0.27 (30%) in RPBE. These are too few for a pass.", "A lower arrangement may exist. A fragment that is no step's reactant has seldom had such a start.", "Of 161 random states and tops on covered faces, a search twice as long from another seed found one lower by over 0.1 eV for 29 (18%), by 1.12 eV at most, and only a higher one for 25. It found one for 1 of the 2 that had none.", "In 14 random cases with no spin in the narrower cells, VASP's r²SCAN+rVV10 gave the saddles' heights over their two ends within 0.008 eV of this program's on average (1.0% of their mean size), and 0.04 eV at worst."], "outcome": "The top is a saddle that was converged on DFT's forces, with a negative curvature along its mode. DFT relaxations from its two sides gave the structures before and after it. Those could stop at 0.05 eV/Å, so either may be a shelf and no true minimum.", "top_above_the_reactants_eV": {"covered": {"rev-vdW-DF2": 1.21, "r²SCAN+rVV10": 1.48, "optB88-vdW": 1.22, "RPBE": 1.03, "range": "0.45 eV, 36% of their mean size (0.27 eV without RPBE)"}, "clean": {"rev-vdW-DF2": 1.41, "r²SCAN+rVV10": 1.39, "optB88-vdW": 1.52, "RPBE": 1.71}}, "top_above_the_free_molecule_eV": {"covered": {"rev-vdW-DF2": -1.74, "r²SCAN+rVV10": -2.39, "optB88-vdW": -1.56, "RPBE": 1.25, "range": "3.64 eV, 210% of their mean size (0.83 eV without RPBE)", "signs": "differ, but only by RPBE's"}, "clean": {"rev-vdW-DF2": -2.63, "r²SCAN+rVV10": -3.41, "optB88-vdW": -2.56, "RPBE": 0.2}}, "rise_of_the_top_from_the_clean_face_eV": {"rev-vdW-DF2": 0.89, "r²SCAN+rVV10": 1.02, "optB88-vdW": 1.0, "RPBE": 1.05, "range": "0.16 eV, 16% of their mean size (0.13 eV without RPBE)", "signs": "agree"}, "entrance": "PET-MAD pressed the molecule through the layer onto the slab and lifted it off in several ways, and DFT relaxed only the highest point of the lowest one or two, with the height of its centre held and springs that keep its bonds from stretching far, which can raise it. A point whose layer then moved by over 0.8 Å is passed over, so the easiest way in may be lower. It lay 3.6 Å from the slab, and at -0.70 eV against the free molecule in rev-vdW-DF2. So no clear barrier over the gas was seen, but the potential may hide one further in. The layer moved by up to 0.3 Å in that relaxation, so a point further in may lie higher.", "rates": {"about": "By transition-state theory, at kT/h over the highest in free energy of the top and the two sides, with no tunnelling, diffusion or count of equivalent paths. Where two fragments meet, a constant is per site, and is to be multiplied by both coverages. The adsorbate's atoms vibrate harmonically on a rigid slab, with imaginary modes and those under 50 cm⁻¹ raised to that, which understates the entropy of what is loosely bound. They leave out the layer's own vibrations and the entropy of its arrangements. The products apart have no energy here, so no rise to them is counted.", "°C": [200, 300, 400], "forward": {"rev-vdW-DF2_zero_point_change_to_the_top_eV": -0.15, "rev-vdW-DF2_prefactor_over_the_top_at_300_°C_per_s": "4.1e+13", "log10_rate_constant_per_s": {"rev-vdW-DF2": [2.3, 4.4, 5.8], "r²SCAN+rVV10": [-0.6, 2.0, 3.8], "optB88-vdW": [2.2, 4.3, 5.7], "RPBE": [4.2, 5.9, 7.2], "range": [4.8, 3.9, 3.4], "range_without_RPBE": [2.9, 2.4, 2.0]}}, "from_the_gas": {"about": "Of an ideal gas that is trapped at every collision, and then either leaves or takes this step, on 15 sites a nm². It assumes a free way to where the path begins, which may be a ready hole in the layer, so the real chance may be orders of magnitude lower.", "collisions_per_site_and_s_at_10_Pa": [4200.0, 3800.0, 3500.0], "log10_chance_per_collision_if_the_way_in_is_free": {"rev-vdW-DF2": [0.0, 0.0, 0.0], "r²SCAN+rVV10": [0.0, 0.0, 0.0], "optB88-vdW": [0.0, 0.0, 0.0], "RPBE": [-17.0, -14.9, -13.3], "range": [17.0, 14.9, 13.3], "range_without_RPBE": [0.0, 0.0, 0.0]}}}, "in_rev-vdW-DF2": {"apart": {"Rh(hfac)(CO)2*": "Rh to 5 Rh; C to 1 Rh (×5); O to 1 Rh (×2)", "H*": "H to 2 Rh"}, "along_the_path": {"before": {"eV_against_the_top_on_the_structures_mesh": -0.88, "parting_C8–H9_Å": 1.1, "bonded": "Rh to 5 Rh; C to 1 Rh (×4); O to 1 Rh"}, "top": {"eV_against_the_top_on_the_structures_mesh": 0.0, "parting_C8–H9_Å": 1.71, "bonded": "Rh to 5 Rh; C to 1 Rh (×3); O to 1 Rh; C to 2 Rh; H to 1 Rh"}, "after": {"eV_against_the_top_on_the_structures_mesh": -0.48, "parting_C8–H9_Å": 2.41, "bonded": "Rh to 5 Rh; C to 1 Rh (×3); O to 1 Rh; C to 2 Rh; H to 3 Rh"}}, "at_the_top": {"bonds_to_the_slab_Å": {"Rh1–Rh(s)": [2.62, 2.63, 2.65, 2.67, 2.76], "C2–Rh(s)": [2.01], "C4–Rh(s)": [2.09], "O6–Rh(s)": [2.13], "C8–Rh(s)": [2.05, 2.08], "H9–Rh(s)": [1.59], "C10–Rh(s)": [2.21]}, "own_bonds_Å": {"Rh1–C2": 2.0, "C2–O3": 1.17, "Rh1–C4": 1.99, "C4–O5": 1.17, "O6–C7": 1.25, "C7–C8": 1.47, "C8–C10": 1.47, "Rh1–O11": 2.14, "C10–O11": 1.31, "C10–C12": 1.54, "C12–F13": 1.35, "C12–F14": 1.35, "C12–F15": 1.36, "C7–C16": 1.56, "C16–F17": 1.35, "C16–F18": 1.34, "C16–F19": 1.35}, "bader_charge_e": -0.75, "bader_charges_e": {"Rh1": 0.42, "C2": 0.88, "O3": -1.06, "C4": 0.86, "O5": -1.06, "O6": -1.07, "C7": 0.9, "C8": -0.2, "C10": 0.69, "O11": -1.0, "C12": 1.77, "F13": -0.61, "F14": -0.62, "F15": -0.64, "C16": 1.79, "F17": -0.63, "F18": -0.61, "F19": -0.62}, "work_function_eV": {"the_layer_alone": 5.7, "with_it": 6.07}, "wavenumbers_cm-1": "642i 28 33 36 50 55 56 59 70 99 107 130 138 148 165 184 199 210 217 224 244 281 311 317 355 362 377 385 391 405 425 442 466 476 493 506 562 593 608 649 664 708 779 800 1008 1076 1083 1102 1107 1137 1173 1221 1255 1483 1832 1858 1982", "to_the_nearest_spectators_Å": ["H9–H(l) 1.93", "C2–H(l) 2.75", "O5–H(l) 2.83"], "structure_Å": "Rh1 0.00 0.00 0.84; C2 -1.14 1.52 1.49; O3 -1.04 2.32 2.34; C4 1.82 0.50 1.47; O5 2.40 0.73 2.46; O6 1.84 -2.83 1.20; C7 0.79 -3.29 1.69; C8 -0.63 -3.05 1.40; H9 -1.61 -4.41 1.68; C10 -1.27 -2.04 2.25; O11 -0.53 -1.03 2.64; C12 -2.49 -2.28 3.16; F13 -2.07 -2.66 4.38; F14 -3.22 -1.16 3.30; F15 -3.31 -3.26 2.69; C16 1.09 -4.22 2.92; F17 -0.02 -4.71 3.50; F18 1.77 -3.52 3.85; F19 1.86 -5.26 2.52; Rh(s) -0.24 1.24 -1.48; Rh(s) 0.32 -1.41 -1.52; Rh(s) 2.18 0.36 -0.58; Rh(s) -1.74 -1.86 0.10; Rh(s) -2.42 0.85 0.10; Rh(s) 2.68 -2.31 -0.69; Rh(s) -1.26 -4.53 0.14; H(l) -2.09 -6.00 0.71; H(l) -3.76 1.88 0.74; H(l) 4.82 0.91 1.02"}}, "notes": ["Rh(hfac)(CO)2* is bound differently on the clean face (Rh to 5 Rh; C to 1 Rh (×4); O to 1 Rh), so the two faces' values are of unlike states.", "The two faces' tops are bound in unlike ways, so their difference includes a change of path.", "In RPBE the reactant lies above the free molecule at this structure, so barriers and rates from that state mean little there."], "run_times": ["a search for a fragment's layers with the learned potential PET-MAD (162 atoms): 3,652 s on 16 vCPUs (AMD EPYC).", "anneals by molecular dynamics, and relaxations with a learned potential, and not DFT (138 atoms): 184 s on one shared H100.", "relaxations with a learned potential, and not DFT (138 atoms): 1 s on one shared H100.", "rev-vdW-DF2 relaxation of a slab in our DFT code, 4 runs (138 atoms): 109 to 447 s each on 16 vCPUs (AMD EPYC, Intel Xeon).", "rev-vdW-DF2 single point on a slab in our DFT code, with a search for lower electronic states, 4 runs (138 to 157 atoms): 83 to 1,341 s each on 16 vCPUs (AMD EPYC, Intel Xeon).", "a search for a fragment's poses with the learned potential PET-MAD (139 atoms): 3,197 s on 16 vCPUs (Intel Xeon).", "a search for a step's saddles with the learned potential PET-MAD, 3 runs (139 to 157 atoms): 1,454 to 2,450 s each on 16 vCPUs (AMD EPYC, Intel Xeon).", "a search for a fragment's poses among spectators with the learned potential PET-MAD (157 atoms): 2,618 s on 16 vCPUs (Intel Xeon).", "rev-vdW-DF2 search for a saddle and its ends in our DFT code, with the learned potential PET-MAD choosing the steps, 3 runs (157 atoms): 3,691 to 10,026 s each on 16 vCPUs (Intel Xeon).", "r²SCAN+rVV10 single point on a slab in our DFT code, with a search for lower electronic states, 2 runs (138 to 157 atoms): 313 to 434 s each on 16 vCPUs (AMD EPYC, Intel Xeon).", "optB88-vdW single point on a slab in our DFT code, with a search for lower electronic states, 2 runs (138 to 157 atoms): 158 to 288 s each on 16 vCPUs (Intel Xeon).", "RPBE single point on a slab in our DFT code, with a search for lower electronic states, 2 runs (138 to 157 atoms): 72 to 91 s each on 16 vCPUs (AMD EPYC, Intel Xeon).", "rev-vdW-DF2 force constants of an adsorbate by finite differences in our DFT code, 4 runs (157 atoms): 1,889 to 4,739 s each on 16 vCPUs (AMD EPYC, Intel Xeon)."]}